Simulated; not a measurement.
{"film": "amorphous InGaZnO₄ (cooled at 270 K/ps)", "defect": "two H in an oxygen vacancy", "method": "Plane-wave PAW DFT in VASP 6.6.1, with the potentials In_d, Ga_d_GW, Zn, O and H, at 450 eV, in a periodic amorphous cell of about 72 metal atoms, made self-consistent at the one k-point (¼, ¼, ¼). Each run begins with a rough one in PBEsol, which in a charged cell gives a BRMIX warning, as it starts from neutral atoms. Every run is a single point at a structure that r²SCAN relaxed in our DFT code, in a cell that a learned potential had quenched. A defect's structure is a minimum from a search about one site. It needn't be the lowest there, nor its charge the stable one. The cell has one defect for about 100 O, and a uniform background cancels any charge. Its O are matched to the perfect film's by the least movement, which also names any vacant site, and a distance from the defect is from the nearest of that site and its H. r²SCAN and LAK are meta-GGAs, and HSE06 is a screened hybrid. A shift is a core electron's binding energy, as XPS sees it, less its element's mean in the perfect cell. An initial-state shift has no hole, and is that of the depth of r²SCAN's 1s level, for the metals too. A shift with the hole comes from the cost in total energy of taking an electron from one atom's O 1s, In 3d, Ga 2p or Zn 2p shell and out of the cell, while the valence electrons relax, without spin, and the atoms and the other core electrons are held. That cost less the 1s level's depth is set against its mean over eight O, or two atoms of that metal, drawn at random from the perfect cell, and the difference is added to the initial-state shift. A defect's cell is aligned with the perfect one on the levels of the half of the atoms that lie furthest from the defect. The atoms described are any hydroxyl's O, the nearest metal to any H on metal and, where electrons are trapped, the nearby metal or pair of metals whose spheres gain most s electrons in r²SCAN. Beside an H, those must also match the metals that hold the electrons in our DFT code. If that leaves no O or no metal, the most changed one is added, which is that within 4 Å whose 1s level the defect moves most, up or down. In, Ga and Zn count as bonded to O within 2.65, 2.35 and 2.5 Å, and to H within 2.45, 2.2 and 2.25, and H to O within 1.3.", "film's_making": "The film is modelled by 8 cubic, periodic and stoichiometric cells of 168 atoms, with no surface and no hydrogen of their own. A learned potential cooled each from a melt, at 270 K/ps from 1,900 to 700 K, at no pressure. r²SCAN relaxed the cells to zero pressure, though a cube keeps a shear stress of about 1 GPa, and aged them: it put a vacancy (neutral, and +2) or a proton at each O, or a hydride beside each metal atom, relaxed, undid that and relaxed again, and kept any form that was over 0.04 eV lower with no O–O or metal–metal bond. A wider search can still find lower ones. A sputtered or ALD film isn't made so, and its structure may differ.", "known_errors": "An initial-state shift can have the wrong sign beside a defect: in our first 450 or so defects, r²SCAN's hole added 0.4 to 1.0 eV at a hydroxyl, and took 0.3 to 1.0 eV from a metal with trapped electrons, 0.2 ± 0.1 from a hydride's metal and 0.1 ± 0.2 from an O beside a vacancy. Beside a charged defect that was alone, with no free carriers, the shifts would be roughly 0.2 eV higher for each positive charge and lower for each negative one, which can be 100% of them, and that isn't added. The few drawn atoms leave the zero of the shifts with a hole unsure by about 0.04 eV, or 8% of a shift of 0.5 eV. In five defects' cells, a cutoff of 600 eV or four k-points moved r²SCAN's shifts by at most 0.01 eV, or 2% of their mean size. Between gases, such shifts were within about 5% of those of PySCF with all electrons, though each metal had only two or three gases. No larger cell was tried, and no second code has repeated a film.", "lab_check": "Against hydroxyls' measured O 1s shifts in eight crystalline hydroxides and oxyhydroxides, r²SCAN's were 14% (0.16 eV) off on average, mostly too small, which passes our bar of 25%. LAK's and HSE06's were 12% off. In amorphous InGaZnO₄, ZnGa₂O₄ and ZnAl₂O₄, seven separations of O 1s from a metal's line, less the same in that metal's own oxide, were 92% (0.23 eV) off in r²SCAN, which misses that bar, though the sources themselves scatter by 0.1 to 0.3 eV. The shifts of metal–metal bonds in GaSe and InSe had the right sign and were 33% too small, but are too few for a test. No shift at a vacancy or a hydride was checked.", "series": "XPS shifts: pairs of H in oxygen vacancies in amorphous InGaZnO₄ (cooled at 270 K/ps)", "cell": {"name": "cell 4, site 79", "atoms_with_no_defect": "In24 Ga24 Zn24 O96", "side_Å": 12.87, "film's_density_g/cm³": 5.75}, "charge": "0", "hydrogen_is": "two H on metals", "metals_about_the_vacant_site_in_the_perfect_film": "InGaZn2", "atoms_within_4_Å_of_the_defect_or_described_below,_by_their_numbers_in_this_cell,_xyz_in_Å": "the vacant site: 0.81 0.14 -0.45; H 167: 0.00 0.00 0.00; H 168: 2.10 0.17 -0.63; Ga 26: 1.74 -0.92 0.59; Zn 61: -0.78 -0.62 -1.44; Zn 58: -0.93 1.51 0.08; In 13: 1.66 1.30 -2.06; O 165: 0.41 -2.11 1.23; O 81: -2.40 0.38 -0.69; O 98: 4.55 -0.24 -1.12; O 73: 2.78 -2.27 -0.27; O 106: 2.18 0.18 2.02; O 113: 0.01 2.53 -1.34; O 139: -0.14 0.42 -2.97; O 121: 2.48 -0.40 -3.32; O 148: 3.44 2.49 -1.43; O 161: -0.70 2.04 1.93; O 87: -0.88 -2.50 -1.41; In 4: 3.58 -1.88 -2.30; Ga 27: -1.00 -1.69 2.36; O 133: -2.26 -0.29 2.25; Ga 39: 4.86 1.39 -1.83; In 12: 1.31 2.13 2.47; Zn 67: 0.07 -3.54 -0.07; O 122: 2.12 3.38 0.96; Zn 54: -3.76 -0.18 0.77; Zn 60: -1.09 2.25 -3.11; O 99: 2.09 2.58 -3.69; Ga 47: -1.94 1.37 3.14; Zn 52: 0.77 4.14 -0.46", "atoms": [{"line": "O 1s of atom 139", "is": "the most changed O within 4 Å", "neighbours_(and_how_many_O_each_metal_has)": "Zn at 1.95 Å (3 O), Zn at 2.07 Å (4 O), In at 2.16 Å (5 O), In at 2.20 Å (5 O)", "from_the_defect_Å": 2.7, "in_the_perfect_film": "Zn at 1.96 Å (4 O), Zn at 2.05 Å (4 O), In at 2.13 Å (6 O), In at 2.24 Å (6 O)", "moved_from_there_Å": 0.19, "initial-state_shift_in_r²SCAN_eV": -0.04, "of_which_the_change_from_the_perfect_film_eV": 0.34, "shift_with_the_hole_eV": {"r²SCAN": -0.18, "LAK": -0.19, "HSE06": -0.19}}, {"line": "Zn 2p of atom 61", "is": "the nearest metal to an H on metal", "neighbours": "O at 1.88, 1.95 and 2.05 Å; H at 1.75 Å; nearest metal Zn at 2.62 Å", "from_the_defect_Å": 1.75, "in_the_perfect_film": "O at 1.88, 1.96, 2.05 and 2.07 Å; nearest metal Zn at 2.75 Å", "moved_from_there_Å": 0.23, "initial-state_shift_in_r²SCAN_eV": 0.53, "of_which_the_change_from_the_perfect_film_eV": 0.49, "shift_with_the_hole_eV": {"r²SCAN": 0.18, "LAK": 0.17, "HSE06": 0.16}}, {"line": "Ga 2p of atom 26", "is": "the nearest metal to an H on metal", "neighbours": "O at 1.86, 1.90 and 1.91 Å; H at 1.67 and 2.05 Å; nearest metal Zn at 3.17 Å", "from_the_defect_Å": 1.67, "in_the_perfect_film": "O at 1.84, 1.84, 1.88 and 1.88 Å; nearest metal Zn at 3.14 Å", "moved_from_there_Å": 0.13, "initial-state_shift_in_r²SCAN_eV": 0.64, "of_which_the_change_from_the_perfect_film_eV": 0.47, "shift_with_the_hole_eV": {"r²SCAN": 0.33, "LAK": 0.33, "HSE06": 0.39}}], "other_atoms_within_4_Å": {"columns": "the atom (and its neighbours), its distance from the defect in Å, its initial-state shift in r²SCAN, and the change in that from the perfect film, in eV", "rows": ["Zn 58 (3 O and 1 H, was 4 O) 1.78 0.65 0.32", "In 13 (5 O and 1 H, was 6 O) 1.88 0.19 0.32", "O 165 (Ga2Zn) 2.48 0.48 0.01", "O 81 (GaZn3) 2.53 0.16 -0.08", "O 98 (InGaZn) 2.53 -0.51 -0.07", "O 73 (InGa2) 2.56 0.53 -0.08", "O 106 (InGa2) 2.65 0.46 0.05", "O 113 (InZn3) 2.67 0.22 0.27", "O 121 (In4, was In3) 2.78 -0.06 0.05", "O 148 (In3Ga) 2.80 0.18 -0.03", "O 161 (InGaZn) 2.89 0.35 -0.01", "O 87 (InZn3) 3.00 -0.19 0.01", "In 4 (6 O) 3.03 0.52 0.02", "Ga 27 (4 O) 3.07 0.11 0.08", "O 133 (Ga2Zn2) 3.20 0.23 -0.01", "Ga 39 (4 O) 3.25 -0.02 0.02", "In 12 (5 O) 3.52 0.34 0.01", "Zn 67 (4 O) 3.54 0.18 0.02", "O 122 (In2Zn2) 3.59 0.15 0.01", "Zn 54 (6 O) 3.84 -0.35 0.00", "Zn 60 (4 O) 3.89 0.26 0.24", "O 99 (In3Zn) 3.90 -0.11 0.03", "Ga 47 (4 O) 3.93 -0.08 0.00", "Zn 52 (4 O) 4.00 -0.42 0.03"]}, "initial-state_shifts_in_r²SCAN_of_the_cell's_95_O": {"mean_change_from_the_perfect_film_of_the_14_within_4_Å_eV": 0.03, "greatest_eV": {"here": 0.73, "at_the_same_sites_in_the_perfect_film": 0.72}, "number_over_+0.8_eV": {"here": 0, "at_the_same_sites_in_the_perfect_film": 0}}, "mean_seconds_for_one_hole_on_16_vCPUs,_with_the_last_two_starting_from_r²SCAN's_orbitals": {"the start in PBEsol": 285, "r²SCAN": 489, "LAK": 495, "HSE06": 3209}, "run_times": ["r²SCAN ground state, with core levels and field gradients, in VASP, 2 runs (168 to 169 atoms): 773 to 823 s each on 16 vCPUs (Intel Xeon).", "single points with a core hole in r²SCAN, then LAK, then HSE06, in VASP, 3 runs (169 atoms): 3,873 to 4,859 s each on 16 vCPUs (AMD EPYC, Intel Xeon).", "LAK ground state, with core levels and field gradients, in VASP (169 atoms): 805 s on 16 vCPUs (AMD EPYC).", "HSE06 ground state, with core levels and field gradients, in VASP (169 atoms): 2,482 s on 16 vCPUs (AMD EPYC)."]}